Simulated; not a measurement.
{"formula": "Cs2H6TeO6Cl2", "space_group": "P2_1/c", "property": "lattice thermal conductivity", "of": {"temperature_K": 300}, "method": {"name": "the phonons' Boltzmann equation with three-phonon, four-phonon and isotope scattering, and wave-like tunnelling between branches, on forces from r²SCAN", "program": "The DFT code, phono3py 4.13 and FourPhonon 1.3, with our own scripts for the force constants", "known_error": "In our tests near 300 K, some in PBEsol, crystals that were too anharmonic for this method or had imaginary modes came out at 0.3 to 4 times the measured value."}, "notes": ["Wavevectors q are in the reciprocal axes of the conventional cell.", "The values leave out spin–orbit coupling.", "The remaining notes are on the crystal's structure and ground state.", "The gap in r²SCAN is typically 20 to 30% too narrow, by our tests."], "caution": "Some of these results are doubtful; see the notes after them.", "values": {"conductivity_W_per_m_K": null}, "structure": {"cell": {"a": 6.282, "b": 11.191, "c": 7.923, "beta": 107.83}, "sites": [["Cs", "4e", 0.2417, 0.1301, 0.5577], ["H", "4e", 0.1556, 0.6429, 0.3315], ["H", "4e", 0.2188, 0.6534, 0.6999], ["H", "4e", 0.3821, 0.0795, 0.0744], ["Te", "2a", 0, 0, 0], ["Cl", "4e", 0.3774, 0.6692, 0.1877], ["O", "4e", 0.0168, 0.6406, 0.3654], ["O", "4e", 0.1733, 0.5723, 0.7213], ["O", "4e", 0.2643, 0.0674, 0.9613]], "relaxed_in": "r²SCAN", "starting_structure": "a measured one from the Crystallography Open Database"}, "ground_state": {"method": "r²SCAN", "program": "dft", "energy_above_hull_meV_per_atom": 0, "magnetic_order": "none"}, "notes_on_the_results": {"notes": ["The conductivity isn't settled, since the calculation gives its phonons a mean width of 21.8% of their frequencies, counting none as over 100%, which is too wide for the method, whose limit is 8%. That width may be the method's error, since the crystal has stiff bonds, with phonons up to 3483 cm⁻¹, and where such bonds swing, as in a molecular ion, this method can overstate four-phonon scattering. Without four-phonon scattering, whose calculated rates are unsure once they are so high, the mean width would be 4.1%. The fitted force constants give no imaginary phonon.", "The solution itself came to 1.04 W/(m K), as a mean over directions. That and the figures below may be far off, and count as no values. In our tests, crystals that were too anharmonic mostly came out at 0.4 to 0.9 times their measured conductivities, but CuI at 4 times. The force constants were fitted to the forces in 70 randomly displaced supercells, with Born charges found by perturbation theory with r²SCAN.", "By direction, the solution came to 1.08 W/(m K) along a, 1.08 along b and 0.92 along c, and its principal values are 0.91, 1.08 and 1.15. The lowest lies 13° from c.", "The heat capacity is 1.68 MJ/(m³ K). In displacements as large as classical thermal motion's, the cubic forces are 19% of the harmonic ones. The strongest bonds set that figure, which says little of a loosely held atom. Over all the modes, most of which carry little heat, the phonons' widths are on average 21.8% of their frequencies, and would be 4.1% without four-phonon scattering. Four-phonon collisions make 31% of the scattering of those that carry the heat.", "Half of the heat is carried by phonons below 26 cm⁻¹, and nine tenths below 61, in a spectrum that reaches 3483 and whose widest gap runs from 1118 to 3284. Half is carried by free paths of over 7.0 nm, in modes that hold 0.59% of the heat capacity. Half is carried by phonons that are faster than 1.5 km/s, and half by those that live longer than 4.7 ps. These medians follow whichever modes still carry the heat, so more scattering can raise them.", "By frequency, in steps of 20 cm⁻¹ from zero, the shares of the heat are 29, 49, 11, 4, 1 and 1%, with 5% above 120. By branch, counted from the lowest at each wavevector, the first 6 carry 25, 22, 27, 3, 2 and 1%, and the other 96 together 18%.", "These are the 8 modes with the largest shares of the heat on this mesh of 175 wavevectors, each with its number of equivalent wavevectors, its frequency, speed and lifetime, and their joint share: branch 3 at q = (1/7, 0, 0), ×2, 21 cm⁻¹, 2.5 km/s, 12 ps, 5.1%; branch 3 at q = (1/7, 1/5, 0), ×4, 29 cm⁻¹, 2.4 km/s, 7.9 ps, 4.8%; branch 3 at q = (0, 1/5, 1/5), ×4, 30 cm⁻¹, 2.5 km/s, 5.2 ps, 3.9%; branch 1 at q = (0, 1/5, 0), ×2, 8 cm⁻¹, 1.4 km/s, 42 ps, 3.7%; branch 3 at q = (0, 1/5, 0), ×2, 19 cm⁻¹, 3.0 km/s, 8.5 ps, 3.5%; branch 3 at q = (0, 0, 1/5), ×2, 26 cm⁻¹, 2.7 km/s, 5.5 ps, 3.0%; branch 2 at q = (0, 1/5, 0), ×2, 11 cm⁻¹, 1.8 km/s, 17 ps, 2.5%; branch 2 at q = (0, 0, 1/5), ×2, 14 cm⁻¹, 1.6 km/s, 13 ps, 2.4%. The modes nearest Γ also stand for the longer waves that the mesh misses, so their shares, and those of the lowest frequencies, depend on the mesh. The four-phonon rates are sampled at random, so the lifetime and share of a mode that is scattered mostly that way can be far off.", "It would be 16% higher without four-phonon scattering, the same with one isotope of each element, and the same by relaxation times, which treat every collision as resisting the flow. Tunnelling between modes gives 75% of it, or 0.79 W/(m K), which is left out of the shares of the heat above. Our own correction for the longest sound waves, which phono3py's mesh samples poorly, gives 5% of the conductivity. In grains of 100 nm, whose walls scatter every phonon, it is 1.01 W/(m K), or 97% as much. That includes 0.79 W/(m K) of tunnelling, which was calculated again with the walls' scattering added to the modes' widths. Of the heat in those grains, tunnelling aside, half is carried below 28 cm⁻¹ and nine tenths below 66, and the lowest three branches carry 71%. With tunnelling, the conductivity within such a grain is 1.05 W/(m K) along a, 1.04 along b and 0.90 along c. Tunnelling isn't calculated again for the mean values without four-phonon scattering and with one isotope of each element, but is held at 0.79 W/(m K).", "By the fitted force constants, the lowest optical mode at Γ is 37 cm⁻¹, moving the atoms mostly along c, with 48% of its kinetic energy on Cs, 25% on Te and 18% on O; and the lowest mode of the waves that double the cell, at q = (0, 1/2, 0), is 20 cm⁻¹, moving the atoms mostly along c, with 50% of its kinetic energy on Cs, 21% on Te, 16% on O and 12% on Cl. Under 40 cm⁻¹ the fit can be off by tens of cm⁻¹, and can hide a weak instability. A mode can be low because its atoms are heavy, so these shares needn't show which atom is held most loosely.", "At 300 K its phonons are strongly damped. Heat then also shifts their frequencies, which is left out, and can change the value by a third or more. The widths and the four-phonon share may be too high, and the conductivity too low, since the crystal has stiff bonds, with phonons up to 3483 cm⁻¹, and where such bonds swing, as in a molecular ion, this method can overstate four-phonon scattering. Hydrogen's zero-point motion is large, and its effect on the force constants is left out. In our test, r²SCAN gave LiH 1.5 times its measured conductivity, and NaH 3 times a pressed pellet's.", "A separate calculation of its harmonic spectrum, by frozen waves, found no imaginary mode at its own wavevectors."]}, "run_times": {"this_property": ["Drawing of randomly displaced supercells: 4 s on 4 vCPUs (AMD EPYC).", "r²SCAN single point, 74 runs: from 7 s (102 atoms, 2 k-points) to 25 s (170 atoms, 4 k-points) on 16 vCPUs (AMD EPYC), summing to 16 min.", "r²SCAN DFPT permittivity and Born charges with their ground state (34 atoms, 20 k-points, further k-points of its own for the field's response): 23 s on 16 vCPUs (AMD EPYC).", "phono3py and FourPhonon, phonon Boltzmann transport with three-phonon scattering and randomly sampled four-phonon processes, after a fit of force constants to given forces (34 atoms, 175 three-phonon q-points): 11 min on 16 vCPUs (AMD EPYC).", "Together these used 7.3 vCPU-hours."]}}